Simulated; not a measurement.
{"film": "amorphous InGaZnO₄ of low density (5.53 g/cm³)", "defect": "one F in place of an O", "series": "F atoms in place of O in amorphous InGaZnO₄ of low density (5.53 g/cm³), from site to site", "method": "Plane-wave PAW DFT in our DFT code, at the one k-point (¼, ¼, ¼) and at the film's own fixed lattice. r²SCAN found the structures, with the middle of a smooth cutoff at 330 eV in the searches and then at 540 eV. HSE06, DD-PBE0 and HISS are single points at those structures, at 510 eV. DD-PBE0 has 1/ε∞ = 0.292 of exact exchange, by the film's calculated ε∞, and HISS is a double range-separated hybrid. An even number of electrons was relaxed without spin, and then tested for a lower magnetic state in r²SCAN, but not in the hybrids. \"HSE06, relaxed\" is no single point, but has each structure converged again in HSE06. At each charge DFT relaxed starting structures about the site. Where a first round of those gave a form of the wanted sort, with an even number of electrons, a learned potential proposed more. The lowest form of that sort was taken, which needn't be the lowest in the cell. Where hops were searched, it then settled, step by step, into any lower minimum that it reaches with its charge kept, either over less than 0.2 eV or, if that minimum is no hop away, by a way no higher than its lowest hop. The film wasn't annealed about it. At +1 it's the ion F⁻ at the chosen O's site, or within 2.5 Å of it. At −1, r²SCAN searched for a form that traps two further electrons on metals, of which one lies within 4.2 Å of that site or of the ion. Where there is none, or the level (+1/−1) lies over the conduction edge, it's a shallow donor as far as this search shows, and any such trap is at most metastable. Its starts had the ion at or beside its site, so that form and level are for an ion that has had no time to diffuse away. Parting into a neutral vacancy and a distant ion is often lower, and is estimated apart, where both were calculated. That adds the vacancy's formation energy to that of the added ion that is its cell's lowest in r²SCAN, with no interaction or barrier. Charge 0 wasn't searched, since all three traps of one electron that we tested gave it to the band in a larger cell. A formation energy has the Fermi level at the same method's conduction edge, counts F from ½F₂ and O from ½O₂ at rest, and has Kumagai and Oba's correction for a charge's images. A level (q/q′) is the Fermi level at which those charges' lowest forms tie. Unless they say otherwise, levels are counted from the same method's conduction edge in the perfect cell, with its atoms at rest, so a positive one is in the band. The valence edge is that cell's highest filled level, and a level under it means that the holes would rather be in the band. Two charges' forms may lie at different places, and what is calculated from both then includes the energy of that move. The edges are from a 2×2×2 mesh through Γ. Electrons that spread over more than a quarter of the atoms are the band's, and give no value. Atoms' charges and spins, lengths and harmonic wavenumbers are r²SCAN's, the last with all but the defect's own atoms held. A free energy adds the ideal gases, those atoms' modes and an O₂'s spin states, less the chosen O's three modes for each O of the film that those atoms include or replace, and no other change in the film's vibrations or edges. To see whether the glass itself had relaxed, each of r²SCAN's forms was undone and relaxed, which can miss a gain. A form one hop away wasn't, and may include one. It's the end of a hop that was recorded, and others may end lower. In, Ga and Zn count as bonded to O, F or N within 2.65, 2.35 and 2.5 Å, and to Cl within 0.35 more. Two anions are bonded within 2.1 Å, or 2.3 with Cl. A metal's count of O leaves out an added O₂. Its bond to O is broken or made if it passes that length by 0.15 Å on both sides. Coordinates are in Å from the middle of the defect's anions, or from the O that has most of a lone hole, as are a form's distances to the chosen site and to other forms. The film's change leaves out any atom that is added or taken out, with its bonds.", "film's_making": "The film is modelled by 8 cubic, periodic and stoichiometric cells of 168 atoms, with no surface and no hydrogen of their own. A learned potential cooled each from a melt, at 10 K/ps from 1,900 to 700 K, in a swollen box that it then released, which left it less dense, with wider voids. r²SCAN relaxed the cells to zero pressure, though a cube keeps a shear stress of about 1 GPa, and aged them: it put a vacancy (neutral, and +2) or a proton at each O, or a hydride beside each metal atom, relaxed, undid that and relaxed again, and kept any form that was over 0.04 eV lower with no O–O or metal–metal bond. A wider search can still find lower ones. A sputtered or ALD film isn't made so, and its structure may differ.", "known_errors": "At 30 sites of ten such defects in three compositions, r²SCAN's search was repeated with up to twice the starts and other random shakes. Of their 55 forms, 51 kept their energy within 0.05 eV. The other four differed by 0.3 to 0.5 eV (20 to 35% of r²SCAN's mean gap), two each way, so a search can miss a lower form. The two that fell were among the five traps beside F or Cl, so the level (+1/−1) may well be too high, there by 0.15 eV. In cells four times as large, relaxed again in r²SCAN at the lower cutoff and with no new search, 55 formation energies moved by 0.13 eV, and 39 levels by 0.12 (root mean squares; both about 9% of that gap). Those of charged added O, of two holes and of two trapped electrons moved by up to 0.5. At the same structures, 16 r²SCAN levels differed in VASP by 0.04 eV, and 47 formation energies by 0.08 (root mean squares; 3 and 6% of that gap). From each method's conduction edge, 27 two-electron levels of added O, and of N, F or Cl in an O's place, lay on average 0.60 eV higher in r²SCAN than in the RPA with G₀W₀'s edge, and 0.42 higher in HSE06 (20 and 14% of G₀W₀'s gap). DD-PBE0's and HISS's differed from the RPA's by 2 and 4% of it (root mean squares).", "lab_check": "No energy or level of this defect in an amorphous film was compared with a measurement, so those and their trends with composition are unchecked. In crystals, the enthalpies of making ZnF₂ and GaF₃ from their metals' oxides and F₂, with O₂ given off, were compared with measured ones, at 298 K and with r²SCAN's harmonic modes. HSE06's were 2.5% off (0.05 eV for each F; a root mean square), within our bar of 0.2 eV, r²SCAN's and DD-PBE0's 3%, and HISS's 6%. In crystalline In₂O₃ and ZnO, r²SCAN's search found no form that traps further electrons. That agrees with measured films of In₂O₃ and (Mg,Zn)O, in which F is a shallow donor, though most of their F gives no carrier. HSE06's gap of amorphous InGaZnO₄ is 21% under measured ones, and DD-PBE0's and HISS's are 8 to 9% over.", "cell": {"atoms": "In24 Ga24 Zn24 O96", "side_Å": 13.19, "film's_density_g/cm³": 5.53}, "site": "cell 8, site 85 (In2Zn), an O that was chosen at random, apart from its cell's others", "that_O_in_the_perfect_film": {"its_metals_(and_how_many_O_each_has)": "Zn at 1.96 Å (4 O), In at 2.05 Å (6 O), In at 2.07 Å (6 O)", "Bader_charge_e": -1.26, "electron's_potential_energy_over_the_mean_at_O_eV": 0.57, "atoms_within_3.5_Å_of_it_xyz": "O 0.00 0.00 0.00; Zn 1.91 0.44 0.05; In -0.67 -1.93 -0.07; In -0.76 1.71 -0.90; O 1.37 2.31 -0.33; O 1.11 -2.61 0.98; O -0.13 1.10 -2.81; O -2.62 -1.53 0.91; O -2.17 -1.44 -1.91; O 2.71 0.19 1.85; O -2.06 2.50 1.05"}, "cell's_gap_eV": {"r²SCAN": 1.25, "HSE06": 2.37, "DD-PBE0": 3.49, "HISS": 3.29, "HSE06, relaxed": 2.42}, "calculated_static_permittivity_in_the_correction": 11.0, "charges": [{"charge": "+1", "starting_structures": "22", "it_is": "a fluoride ion", "its_anions": [{"atom": "F", "its_metals_(and_how_many_O_each_has)": "In at 2.15 Å (5 O), In at 2.19 Å (5 O), Zn at 2.34 Å (3 O)", "Bader_charge_e": -0.78}], "from_the_chosen_site_Å": 0.05, "film's_change": {"furthest_move": "Zn by 0.36 Å"}, "atoms_within_3.5_Å_xyz": "F 0.00 0.00 0.00; In -0.67 -2.04 -0.11; In -0.79 1.81 -0.94; Zn 2.24 0.65 0.08; O 1.34 2.28 -0.35; O 1.17 -2.52 0.89; O -0.10 1.08 -2.75; O -2.52 -1.55 0.90; O -2.06 -1.45 -1.87; O -1.95 2.45 0.98; O 2.78 0.18 1.85", "its_own_atoms'_wavenumbers_cm⁻¹": [405, 231, 150], "formation_energy_eV": {"r²SCAN": -1.23, "HSE06": -1.0, "DD-PBE0": -0.55, "HISS": -0.64, "HSE06, relaxed": -0.96}, "of_which_the_images'_correction_in_r²SCAN_eV": 0.13, "to_add_for_a_free_energy_eV": {"against": "1 bar of F₂ and 0.2 bar of O₂"}}, {"charge": "−1", "starting_structures": "34, of which 21 shared their charge with a band, or had no bond to hold it", "it_is": "a fluoride ion, with two electrons trapped near it", "its_anions": [{"atom": "F", "its_metals_(and_how_many_O_each_has)": "In at 2.27 Å (5 O), In at 2.28 Å (5 O), In at 2.51 Å (3 O)", "Bader_charge_e": -0.82}], "trapped_electrons": {"of_the_highest_filled_level": "In with 3 O has 26% (and gains 0.70 e), In with 5 O has 15% (and gains 0.44 e)", "closest_of_those_metals": "In–In at 3.15 Å, against 3.73 in the perfect film"}, "from_the_chosen_site_Å": 2.34, "film's_change": {"furthest_move": "Zn by 1.65 Å", "move_over_0.5_Å": "6 Zn, 7 O and 2 In", "bonds_broken": "2 In–O and 3 Zn–O", "bonds_made": "1 In–O and 3 Zn–O"}, "atoms_within_3.5_Å_xyz": "F 0.00 0.00 0.00; In 1.65 -0.04 1.57; In -1.62 0.88 1.34; In -0.31 -0.28 -2.47; Zn 1.03 2.18 -0.80; O -0.02 0.37 2.70; O 1.64 0.71 -2.09; O -0.56 2.69 0.24; O 2.56 -1.25 0.16; O -2.22 -1.19 1.40; O 2.27 1.72 0.58; O -2.69 1.14 -0.46; Zn 1.35 -2.66 0.03; O 0.65 -2.47 1.85", "its_own_atoms'_wavenumbers_cm⁻¹": [287, 266, 197], "trapped_electrons'_Kohn–Sham_level_from_the_conduction_edge_eV": {"r²SCAN": -0.91, "HSE06": -1.53, "DD-PBE0": -2.5, "HISS": -2.05, "HSE06, relaxed": -1.59}, "formation_energy_eV": {"r²SCAN": -0.39, "HSE06": -0.67, "DD-PBE0": -1.14, "HISS": -1.03, "HSE06, relaxed": -0.71}, "of_which_the_images'_correction_in_r²SCAN_eV": 0.03, "to_add_for_a_free_energy_eV": {"against": "1 bar of F₂ and 0.2 bar of O₂"}}], "between_the_charges'_forms_in_r²SCAN_Å": {"+1 and −1": 2.3}, "levels_from_the_conduction_edge_eV": {"(+1/−1)": {"r²SCAN": 0.42, "HSE06": 0.16, "DD-PBE0": -0.29, "HISS": -0.2, "HSE06, relaxed": 0.12}}, "stablest_of_these_charges_at_the_conduction_edge,_before_any_hop": {"r²SCAN": "+1", "HSE06": "+1", "DD-PBE0": "−1", "HISS": "−1", "HSE06, relaxed": "+1"}, "those_methods_agree_on_it": false, "formation_energy_of_this_site's_bare_vacancy,_before_any_settling_elsewhere,_by_charge_eV": {"+2": {"r²SCAN": 3.9, "HSE06": 4.18, "DD-PBE0": 5.18, "HISS": 5.28, "HSE06, relaxed": 4.23}, "0": {"r²SCAN": 3.45, "HSE06": 3.21, "DD-PBE0": 3.3, "HISS": 3.64, "HSE06, relaxed": 3.21}}, "energy_of_filling_it_from_½F₂,_with_electrons_at_the_conduction_edge_eV": {"from charge 0 to +1": {"r²SCAN": -4.69, "HSE06": -4.21, "DD-PBE0": -3.85, "HISS": -4.28, "HSE06, relaxed": -4.16}, "from charge +2 to +1": {"r²SCAN": -5.13, "HSE06": -5.17, "DD-PBE0": -5.72, "HISS": -5.92, "HSE06, relaxed": -5.18}}, "if_it_parts_into_that_vacancy_and_a_distant_ion": {"added_ions_compared_in_this_cell": 2, "formation_energy_of_the_lowest_at_−1_eV": {"r²SCAN": -3.55, "HSE06": -3.64, "DD-PBE0": -4.17, "HISS": -4.36, "HSE06, relaxed": -3.67}, "its_sum_with_the_neutral_vacancy's_eV": {"r²SCAN": -0.1, "HSE06": -0.43, "DD-PBE0": -0.87, "HISS": -0.72, "HSE06, relaxed": -0.46}, "that_sum_over_the_searched_form_at_−1_eV": {"r²SCAN": 0.29, "HSE06": 0.25, "DD-PBE0": 0.27, "HISS": 0.32, "HSE06, relaxed": 0.25}, "level_(+1/−1)_with_that_sum,_from_the_conduction_edge_eV": {"r²SCAN": 0.57, "HSE06": 0.29, "DD-PBE0": -0.16, "HISS": -0.04, "HSE06, relaxed": 0.25}}, "notes": ["At charge −1 the ion lies 2.3 Å from its site, so that form may be better seen as an added ion near a neutral vacancy.", "In r²SCAN, HSE06 and relaxed HSE06 it's a shallow donor here, unless the ion can leave its site behind, and this form at −1 is at most metastable."], "note_on_the_runs": "A run of rough relaxations has up to four, with the time of all and the steps of the longest.", "run_times": ["rough r²SCAN relaxations of a search, in our DFT code, 26 runs (168 atoms): 182 to 2,607 s each on 4 vCPUs (AMD EPYC, Intel Xeon).", "relaxations with a learned potential, and not DFT (168 atoms): 8 s on one shared H100.", "r²SCAN relaxation and single point, in our DFT code, 4 runs (168 atoms): 220 to 357 s each on 8 vCPUs (AMD EPYC, Intel Xeon).", "single points in HSE06, DD-PBE0, HISS, with the search for lower states, in our DFT code, 2 runs (168 atoms): 45 to 54 s each on one H100.", "HSE06 relaxation and single point, in our DFT code, 2 runs (168 atoms): 29 to 32 s each on one H100.", "r²SCAN force constants by finite differences, in our DFT code, 3 runs (168 atoms): 240 to 594 s each on 8 vCPUs (AMD EPYC, Intel Xeon).", "the molecule F₂ in each method, with its modes, in our DFT code (2 atoms): 455 s on 8 vCPUs (Intel Xeon).", "the molecule O₂ in each method, in our DFT code (2 atoms): 229 s on 8 vCPUs (AMD EPYC).", "rough r²SCAN relaxations of a search, in our DFT code (168 atoms): 42 s on 8 vCPUs (AMD EPYC).", "single points in HSE06, DD-PBE0, HISS, with the search for lower states, in our DFT code (168 atoms): 68 s on one H200.", "HSE06 relaxation and single point, in our DFT code (168 atoms): 33 s on one H200.", "single points in r²SCAN, HSE06, DD-PBE0, HISS, with the search for lower states, in our DFT code (168 atoms): 132 s on one H200.", "single points in HSE06, with the search for lower states, in our DFT code (168 atoms): 52 s on one H200."]}